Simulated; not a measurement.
{"formula": "Li2CrCl4", "space_group": "C2/m", "property": "lattice thermal conductivity", "of": {"temperature_K": 600}, "method": {"name": "the phonons' Boltzmann equation with three-phonon, four-phonon and isotope scattering but none by spins, and wave-like tunnelling between branches, on forces from r²SCAN+U", "program": "The DFT code, phono3py 4.13 and FourPhonon 1.3, with our own scripts for the force constants", "known_error": "In our tests near 300 K, some in PBEsol, crystals that were too anharmonic for this method or had imaginary modes came out at 0.3 to 4 times the measured value."}, "notes": ["The crystal is taken as perfectly ordered, and any mixing of its elements on one kind of site, as in a solid solution, would usually lower the conductivity, and greatly if their masses differ widely.", "The forces are those of the antiferromagnetic state that was calculated, at 0 K. Heat that the spins carry is left out, and so is their scattering of phonons. That scattering would lower the lattice's part, above all where the spins are disordered. In our test at 300 K, MnF₂, MnO and MnTe, and NiO and Fe₂O₃ with a U, came out at 0.7 to 1.4 times their measured conductivities, but Cr₂O₃ at 3.4 times.", "An element's sites are numbered in the order in which the structure lists them.", "Wavevectors q are in the reciprocal axes of the conventional cell.", "The remaining notes are on the crystal's structure and ground state.", "In our tests on five chlorides and bromides, the gap in r²SCAN with a U was up to 1.5 eV too narrow.", "r²SCAN+U can choose the wrong magnetic order, or give one to a crystal that really has none."], "caution": "Some of these results are doubtful; see the notes after them.", "values": {"conductivity_W_per_m_K": null}, "structure": {"cell": {"a": 7.393, "b": 10.086, "c": 3.727, "beta": 93.33}, "sites": [["Li", "4e", 0.25, 0.25, 0], ["Cr", "2c", 0, 0, 0.5], ["Cl", "4h", 0, 0.2396, 0.5], ["Cl", "4i", 0.2427, 0, 0.9558]], "relaxed_in": "r²SCAN+U (U = 1 eV on Cr)", "starting_structure": "a calculated one from the Materials Project"}, "ground_state": {"method": "r²SCAN+U", "program": "dft", "energy_above_hull_meV_per_atom": 7, "magnetic_order": "antiferromagnetic"}, "notes_on_the_results": {"notes": ["The conductivity isn't settled, since in displacements as large as thermal motion's at 600 K the cubic forces are 33.2% of the harmonic ones, and we trust force constants of the lattice at rest only up to 30%. The fitted force constants give no imaginary phonon.", "Its phonons' widths are on average 72.4% of their frequencies, counting none as over 100%, where we trust this perturbation theory only up to 8%. Without four-phonon scattering, whose calculated rates are unsure once they are so high, the mean width would be 28.8%. The solution itself came to 0.36 W/(m K), as a mean over directions. That and the figures below may be far off, and count as no values. In our tests, crystals that were too anharmonic mostly came out at 0.4 to 0.9 times their measured conductivities, but CuI at 4 times. The force constants were fitted to the forces in 100 randomly displaced supercells, with Born charges found by perturbation theory with PBEsol+U, on the crystal as relaxed in that, with a U of 2.8 eV on Cr.", "By direction, the solution came to 0.34 W/(m K) along a, 0.40 along b and 0.33 along c, and its principal values are 0.25, 0.40 and 0.43. The lowest lies 43° from c.", "The heat capacity is 2.05 MJ/(m³ K). In displacements as large as classical thermal motion's, the cubic forces are 33% of the harmonic ones. The strongest bonds set that figure, which says little of a loosely held atom. Over all the modes, most of which carry little heat, the phonons' widths are on average 72.4% of their frequencies, and would be 28.8% without four-phonon scattering. Four-phonon collisions make 46% of the scattering of those that carry the heat.", "Half of the heat is carried by phonons below 44 cm⁻¹, and nine tenths below 256, in a spectrum that reaches 361. Half is carried by free paths of over 1.1 nm, in modes that hold 0.67% of the heat capacity. Half is carried by phonons that are faster than 2.4 km/s, and half by those that live longer than 0.45 ps. These medians follow whichever modes still carry the heat, so more scattering can raise them.", "By frequency, in steps of 50 cm⁻¹ from zero, the shares of the heat are 56, 18, 3, 9, 3, 4 and 6%. By branch, counted from the lowest at each wavevector, the first 6 carry 13, 38, 23, 0, 1 and 1%, and the other 15 together 25%.", "These are the 8 modes with the largest shares of the heat on this mesh of 1,530 wavevectors, each with its number of equivalent wavevectors, its frequency, speed and lifetime, and their joint share: branch 2 at q = (1/9, 0, 0), ×2, 13 cm⁻¹, 2.6 km/s, 10 ps, 4.4%; branch 3 at q = (1/9, 1/5, 0), ×4, 37 cm⁻¹, 4.2 km/s, 1.3 ps, 3.0%; branch 3 at q = (1/9, 0, 0), ×2, 20 cm⁻¹, 3.9 km/s, 2.9 ps, 2.6%; branch 3 at q = (0, 1/5, 0), ×2, 30 cm⁻¹, 4.3 km/s, 1.3 ps, 2.2%; branch 3 at q = (0, 0, 1/17), ×2, 23 cm⁻¹, 4.3 km/s, 1.8 ps, 2.2%; branch 2 at q = (0, 1/5, 0), ×2, 18 cm⁻¹, 2.7 km/s, 3.1 ps, 1.9%; branch 2 at q = (1/9, 1/5, −1/17), ×4, 26 cm⁻¹, 2.6 km/s, 2.0 ps, 1.6%; branch 2 at q = (0, 1/5, 1/17), ×4, 22 cm⁻¹, 2.6 km/s, 1.7 ps, 1.5%. The modes nearest Γ also stand for the longer waves that the mesh misses, so their shares, and those of the lowest frequencies, depend on the mesh. The four-phonon rates are sampled at random, so the lifetime and share of a mode that is scattered mostly that way can be far off.", "It would be 46% higher without four-phonon scattering, the same with one isotope of each element, and the same by relaxation times, which treat every collision as resisting the flow. Tunnelling between modes gives 72% of it, or 0.26 W/(m K), which is left out of the shares of the heat above. Our own correction for the longest sound waves, which phono3py's mesh samples poorly, gives 3% of the conductivity. In grains of 100 nm, whose walls scatter every phonon, it is 0.36 W/(m K), or 100% as much. That includes 0.26 W/(m K) of tunnelling, which was calculated again with the walls' scattering added to the modes' widths. Of the heat in those grains, tunnelling aside, half is carried below 46 cm⁻¹ and nine tenths below 261, and the lowest three branches carry 72%. With tunnelling, the conductivity within such a grain is 0.33 W/(m K) along a, 0.40 along b and 0.33 along c. Tunnelling isn't calculated again for the mean values without four-phonon scattering and with one isotope of each element, but is held at 0.26 W/(m K).", "By the fitted force constants, the lowest optical mode at Γ is 53 cm⁻¹, with 91% of its kinetic energy on Li; and the lowest mode of the waves that double the cell, at q = (1/2, 1/2, 0), is 41 cm⁻¹, with 64% of its kinetic energy on Cl (34% on Cl2 and 30% on Cl1) and 34% on Cr. A mode can be low because its atoms are heavy, so these shares needn't show which atom is held most loosely.", "At 600 K its phonons are strongly damped. Heat then also shifts their frequencies, which is left out, and can change the value by a third or more.", "A separate calculation of its harmonic spectrum, by frozen waves, found no imaginary mode at its own wavevectors.", "The remaining notes are on the crystal's structure and ground state.", "The crystal lies 7 meV per atom above another structure of this formula, one from the Materials Project in space group C2/c."]}, "run_times": {"this_property": ["Drawing of randomly displaced supercells: 2 s on 4 vCPUs (AMD EPYC).", "r²SCAN+U single point, 104 runs (spin-polarised): from 16 s (42 atoms, 12 k-points) to 75 s (56 atoms, 12 k-points) on 16 vCPUs, summing to 58 min.", "PBEsol+U single point, 4 runs (14 atoms, spin-polarised): from 6 s (3×3×3 k-mesh, light settings) to 17 s (36 k-points) on 4 vCPUs, summing to 39 s.", "PBEsol+U single point (14 atoms, 144 k-points, spin-polarised): 8 s on 16 vCPUs (AMD EPYC).", "PBEsol+U search for the lowest filling of the orbitals, 2 runs (14 atoms, 2×2×2 k-mesh, spin-polarised, light settings): 3 to 4 s each on 4 vCPUs (AMD EPYC).", "PBEsol+U relaxation (14 atoms, 36 k-points, spin-polarised, 7 steps): 11 s on 16 vCPUs (AMD EPYC).", "PBEsol+U single point with band energies, 3 runs (14 atoms, 144 k-points, spin-polarised): from 6 s (bands at 29 k-points) to 10 s (bands at 76 k-points) on 16 vCPUs, summing to 24 s.", "PBEsol+U DFPT permittivity and Born charges with their ground state (14 atoms, 60 k-points, further k-points of its own for the field's response, spin-polarised): 32 s on 16 vCPUs (AMD EPYC).", "phono3py and FourPhonon, phonon Boltzmann transport with three-phonon scattering and randomly sampled four-phonon processes, after a fit of force constants to given forces (7 atoms, 1,530 three-phonon q-points): 6.5 min on 16 vCPUs (AMD EPYC).", "Together these used 18 vCPU-hours."]}}